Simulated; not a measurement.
{"formula": "Co2B", "space_group": "I4/mcm", "property": "the formation energy and the cohesive energy", "method": {"name": "the RPA on formation and cohesion, starting from the crystal as relaxed in r²SCAN", "program": "VASP 6.6.1", "as_run": ["VASP calculated the energy by the RPA, with exact exchange, on r²SCAN's orbitals, for the structure that r²SCAN relaxed, and moved no atom."], "by_quantity": ["formation energy: RPA; from ferromagnetic hcp Co", "cohesive energy: RPA"], "in_general": "Exact exchange plus correlation in the random-phase approximation (RPA), on r²SCAN's orbitals, for the relaxed crystal, its elements and most free atoms, without vibrations. It takes metals and magnets. In our tests it missed 41 measured formation enthalpies by 0.05 eV per atom on average, and r²SCAN by 0.07. Twelve light insulators' cohesive energies were 0.1 to 0.4 eV per atom below the measurements in Goldzak et al. (2022). VASP gives the exchange and correlation energies. In a second check, our DFT code repeats them for the crystal and most elements, but no free atom. Our own scripts combine and extrapolate runs with several cutoffs, k-meshes, boxes and frozen cores.", "caveats": ["In our two tests on magnetic alloys the RPA was no surer than r²SCAN: both came within 0.02 eV per atom of CoPt's measured formation enthalpy, and bound FePt about 0.1 too strongly.", "The error is judged from the changes with the k-mesh and from tests against a second program. The cohesive energy's error also has an allowance for the free atoms, which is largest, and partly a guess, for an open d shell. Both errors leave out the RPA's own error.", "The RPA's orbitals, r²SCAN's and not PBEsol's, were chosen here partly because they matched measured energies and volumes slightly better, in tests that may have included this crystal."]}, "notes": ["VASP calculated the energy by the RPA, with exact exchange, on r²SCAN's orbitals, for the structure that r²SCAN relaxed, and moved no atom.", "In our two tests on magnetic alloys the RPA was no surer than r²SCAN: both came within 0.02 eV per atom of CoPt's measured formation enthalpy, and bound FePt about 0.1 too strongly.", "The energy of Co₂B is raised by an estimated 0.05 eV per atom, in step with its pure elements' when their magnetism is taken from PBEsol's orbitals, which give truer moments.", "Each code has its own such shift, which cancels in a formation energy as far as the atoms keep their elements' moments.", "The error is judged from the changes with the k-mesh and from tests against a second program. The cohesive energy's error also has an allowance for the free atoms, which is largest, and partly a guess, for an open d shell. Both errors leave out the RPA's own error. The calculations went as far as 125 k-points for Co₂B."], "structure": {"cell": {"a": 4.92, "c": 4.26}, "sites": [["Co", "8h", 0.1689, 0.6689, 0], ["B", "4a", 0, 0, 0.25]], "relaxed_in": "r²SCAN", "starting_structure": "a measured one from the Crystallography Open Database"}, "values": {"formation_energy_by_the_RPA_in_eV_per_atom": "-0.13 (from ferromagnetic hcp Co)", "cohesive_energy_by_the_RPA_in_eV_per_atom": 4.82}, "notes_on_the_results": {"notes": ["Formation energy by the RPA: −0.13 ± 0.06 eV per atom, from ferromagnetic hcp Co (space group P6_3/mmc) and α-rhombohedral B (space group R-3m), whose energies were found beforehand. r²SCAN makes the moments of metallic Co too large, so the magnetic part of its energy is the RPA's on PBEsol's orbitals, which in VASP raises the metal's energy by 0.09 eV for each Co atom. Solid Co and B are as r²SCAN+rVV10 relaxed them.", "r²SCAN itself gives a formation energy of −0.182 eV per atom, from ferromagnetic fcc Co (space group Fm-3m, lower in r²SCAN than its usual form).", "Cohesive energy by the RPA: 4.82 ± 0.41 eV per atom, from free atoms, without zero-point motion. For comparison, it gives 4.2 ± 0.6 for ferromagnetic hcp Co and 5.59 for α-rhombohedral B, in eV per atom.", "r²SCAN itself gives a cohesive energy of 5.40 eV per atom.", "Co₂B was run with spin, in the magnetic order that it was relaxed in, and r²SCAN's orbitals give it up to 1.4 μB on an atom."], "on_the_method": {"uncertainty_of_the_calculation": {"formation energy": "0.06 eV per atom", "cohesive energy": "0.41 eV per atom"}}}, "run_times": {"this_calculation": ["Choice of k-meshes: 1 s on 4 vCPUs (AMD EPYC).", "VASP, r²SCAN ground state, 2 runs (6 atoms, spin-polarised): 31 s (16 k-points) and 14 min (18×18×18 k-mesh) on 16 vCPUs.", "VASP, RPA@r²SCAN total energy with its ground state (6 atoms, 16 k-points, 460 eV cutoff, all bands, 307 eV response cutoff, spin-polarised): 6.9 min on 32 vCPUs (AMD EPYC).", "VASP, RPA@r²SCAN total energy at reduced cutoffs with its ground state (6 atoms, 16 k-points, 380 eV cutoff, bands to 220 eV, 150 eV response cutoff, spin-polarised): 2.1 min on 16 vCPUs (AMD EPYC).", "VASP, RPA@r²SCAN total energy at reduced cutoffs with its ground state, 2 runs (6 atoms, 380 eV cutoff, bands to 220 eV, 150 eV response cutoff, spin-polarised): 8.6 min (4×4×4 k-mesh) and 10 min (5×5×5 k-mesh) on 32 vCPUs (AMD EPYC).", "Together these used 18 vCPU-hours."]}}